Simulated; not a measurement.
{"film": "amorphous In–Zn oxide (In:Zn = 1:2)", "defect": "one added H", "method": "Plane-wave PAW DFT in VASP 6.6.1, with the potentials In_d, Ga_d_GW, Zn, O and H, at 450 eV, in a periodic amorphous cell of about 72 metal atoms, made self-consistent at the one k-point (¼, ¼, ¼). Each run begins with a rough one in PBEsol, which in a charged cell gives a BRMIX warning, as it starts from neutral atoms. Every run is a single point at a structure that r²SCAN relaxed in our DFT code, in a cell that a learned potential had quenched. A defect's structure is a minimum from a search about one site. It needn't be the lowest there, nor its charge the stable one. The cell has one defect for about 100 O, and a uniform background cancels any charge. Its O are matched to the perfect film's by the least movement, which also names any vacant site, and a distance from the defect is from the nearest of that site and its H. r²SCAN and LAK are meta-GGAs, and HSE06 is a screened hybrid. A quadrupole coupling, as NMR sees it, is C_Q = eQV_zz/h, where V_zz is the largest principal value in size of the electric field gradient at the nucleus, with the atoms at rest and no spin. η is that tensor's asymmetry, from 0 to 1, and near 1 the sign of C_Q means little. Q is 2.85783 for ²H, −25.58 for ¹⁷O, 772 for ¹¹⁵In, 107 for ⁷¹Ga and 122 for ⁶⁷Zn, in mb (Pyykkö, Mol. Phys. 116, 1328, 2018), the last good to 8%. The cores are frozen, so their polarisation is left out. The atoms described are any H, any hydroxyl's O, the nearest metal to any H on metal and, where electrons are trapped, the nearby metal or pair of metals whose spheres gain most s electrons in r²SCAN. Beside an H, those must also match the metals that hold the electrons in our DFT code. If that leaves no O or no metal, the most changed one is added, which is that within 4 Å whose 1s level the defect moves most, up or down. In, Ga and Zn count as bonded to O within 2.65, 2.35 and 2.5 Å, and to H within 2.45, 2.2 and 2.25, and H to O within 1.3.", "film's_making": "The film is modelled by 7 cubic, periodic and stoichiometric cells of 156 atoms, with no surface and no hydrogen of their own. A learned potential cooled each from a melt, at 10 K/ps from 1,900 to 700 K, at no pressure. 1 more of this film's cells was dropped for beginning to crystallise. r²SCAN relaxed the cells to zero pressure, though a cube keeps a shear stress of about 1 GPa, and aged them: it put a vacancy (neutral, and +2) or a proton at each O, or a hydride beside each metal atom, relaxed, undid that and relaxed again, and kept any form that was over 0.04 eV lower with no O–O or metal–metal bond. A wider search can still find lower ones. A sputtered or ALD film isn't made so, and its structure may differ.", "known_errors": "Against PySCF's r²SCAN with all electrons in 11 small molecules, the gradients at In, Ga and Zn were on average 10 to 12% too small with the usual potentials, and 2 to 4% with semicore ones, which free the next s and p shells. With either they were about 4% too small at O, and 3% too large at H. In four cells of amorphous InGaZnO₄, semicore potentials raised In's by 10%, Ga's by 9% and Zn's by 4%. No value here is corrected for that. In five defects' cells with the usual potentials, a cutoff of 600 eV or four k-points moved an element's in r²SCAN by under 1% on average. No larger cell was tried, and no second code has repeated a film.", "lab_check": "Against seven measured couplings of Zn, Ga and O in crystalline oxides and hydroxides, r²SCAN's median miss was 20%, which misses our bar of 15%, LAK's 20% and HSE06's 18%. r²SCAN's were 20 to 26% too small at three Ga, 43% at the one Zn, and up to 17% too large at three O. With semicore potentials, which we tried afterwards, its median miss was 18%. We found none at In or H, or in a film.", "series": "Quadrupole couplings: added H atoms in amorphous In–Zn oxide (In:Zn = 1:2)", "cell": {"name": "cell 5, site 81, from a search of the whole cell", "atoms_with_no_defect": "In24 Zn48 O84", "side_Å": 12.48, "film's_density_g/cm³": 6.17}, "charge": "−1", "hydrogen_is": "a hydroxyl", "atoms_within_4_Å_of_the_defect_or_described_below,_by_their_numbers_in_this_cell,_xyz_in_Å": "H 156: 0.00 0.00 0.00; O 139: -0.77 -0.64 -0.23; O 122: 1.02 1.07 0.38; Zn 35: -2.16 0.47 0.66; Zn 24: 1.56 1.24 -1.55; In 4: 1.72 -0.29 1.87; In 15: -0.65 -0.98 -2.37; O 81: 1.84 -1.99 0.44; In 17: -0.23 -2.80 0.31; O 115: -0.21 -0.74 2.80; O 151: 1.44 -0.37 -2.55; In 20: 0.00 2.93 0.54; O 112: -2.04 2.26 -0.08; O 89: 0.33 -2.75 -1.75; O 98: 0.43 2.80 -1.70; Zn 43: -1.45 2.35 -1.95; O 80: -1.69 0.76 -3.01; In 19: 2.38 -2.20 -1.68; O 134: -3.75 -0.49 0.25; O 150: -2.18 -2.93 1.19; O 104: -0.40 2.82 2.66; In 18: -2.20 0.66 3.19; O 92: 3.73 0.40 1.34; Zn 65: -1.36 -2.31 2.96; O 96: -2.44 -2.26 -2.22", "about_this_form": ["Unlike most, this form came from a search of the whole cell, and its H lies within 3.5 Å of the site.", "In r²SCAN this form's highest filled level lies over the conduction edge or within 0.3 eV of it, so in a larger cell the band may take its electrons.", "Its H is bonded as at charge +1, and metals nearby trap the two further electrons. Except in Ga-rich films with no In, such forms nearly always lie over their site's form at +1 in HSE06, even with the Fermi level at the conduction edge.", "The film doesn't go back once this defect is undone, so its changes include a lasting rearrangement."], "nuclei": [{"nucleus": "²H of atom 156", "is": "a hydroxyl's H", "neighbours_(and_how_many_O_each_metal_has)": "nearest O at 1.025 and 1.52 Å; its O has Zn at 1.99 Å (3 O), In at 2.17 Å (6 O), In at 2.30 Å (6 O)", "C_Q_MHz": {"r²SCAN": 0.14, "LAK": 0.134, "HSE06": 0.139}, "η": {"r²SCAN": 0.02, "LAK": 0.02, "HSE06": 0.02}}, {"nucleus": "¹⁷O of atom 139", "is": "a hydroxyl's O", "neighbours_(and_how_many_O_each_metal_has)": "Zn at 1.99 Å (3 O), In at 2.17 Å (6 O), In at 2.30 Å (6 O); H at 1.025 Å", "from_the_defect_Å": 1.03, "in_the_perfect_film": "Zn at 1.89 Å (4 O), In at 2.06 Å (6 O), In at 2.09 Å (6 O)", "moved_from_there_Å": 0.35, "in_the_perfect_film_in_r²SCAN": {"C_Q_MHz": 4.61, "η": 0.19}, "C_Q_MHz": {"r²SCAN": -2.88, "LAK": -3.26, "HSE06": -2.9}, "η": {"r²SCAN": 0.34, "LAK": 0.24, "HSE06": 0.31}}, {"nucleus": "¹¹⁵In of atom 18", "is": "a metal with a share of the trapped electrons", "neighbours": "O at 2.18, 2.19, 2.20 and 2.46 Å; nearest metal Zn at 2.54 Å", "from_the_defect_Å": 3.93, "in_the_perfect_film": "O at 2.08, 2.15, 2.16, 2.24 and 2.25 Å; nearest metal In at 3.07 Å", "moved_from_there_Å": 3.48, "s_electrons_gained_in_r²SCAN": 0.18, "in_the_perfect_film_in_r²SCAN": {"C_Q_MHz": 245, "η": 0.77}, "C_Q_MHz": {"r²SCAN": -262, "LAK": -283, "HSE06": -286}, "η": {"r²SCAN": 0.2, "LAK": 0.19, "HSE06": 0.21}}, {"nucleus": "⁶⁷Zn of atom 35", "is": "a metal with a share of the trapped electrons", "neighbours": "O at 1.90, 1.94 and 1.99 Å; nearest metal In at 2.54 Å", "from_the_defect_Å": 2.31, "in_the_perfect_film": "O at 1.89, 2.01, 2.01 and 2.12 Å; nearest metal Zn at 3.20 Å", "moved_from_there_Å": 0.64, "s_electrons_gained_in_r²SCAN": 0.1, "in_the_perfect_film_in_r²SCAN": {"C_Q_MHz": -14.3, "η": 0.47}, "C_Q_MHz": {"r²SCAN": -13.6, "LAK": -13.0, "HSE06": -13.1}, "η": {"r²SCAN": 0.66, "LAK": 0.59, "HSE06": 0.55}}], "other_atoms_within_4_Å": {"columns": "the atom (and its neighbours), its distance from the defect in Å, C_Q in MHz in the perfect film in r²SCAN, the same here in r²SCAN, LAK and HSE06, and η here in r²SCAN", "rows": ["O 122 (In2Zn) 1.52 4.26 3.09 2.82 3.30 0.66", "Zn 24 (4 O) 2.52 -21.9 -19.0 -19.3 -19.8 0.40", "In 4 (6 O) 2.56 -95 65 65 71 0.89", "In 15 (6 O) 2.65 -158 -109 -108 -113 0.44", "O 81 (In4) 2.75 1.88 -1.20 1.11 -1.27 0.97", "In 17 (6 O) 2.83 -224 -191 -190 -200 0.70", "O 115 (In2Zn2, was InZn3) 2.90 3.79 -2.84 -2.73 -3.17 0.57", "O 151 (In3Zn) 2.95 1.29 1.56 1.43 1.61 0.70", "In 20 (6 O) 2.98 165 -87 -87 -92 0.14", "O 112 (InZn3) 3.04 2.03 -1.94 -1.90 -2.06 0.58", "O 89 (In3Zn) 3.27 -2.42 -0.74 -0.72 -0.75 0.84", "O 98 (InZn3) 3.31 1.67 1.59 1.46 1.67 0.79", "Zn 43 (4 O) 3.38 -8.9 -8.9 -9.0 -9.1 0.61", "O 80 (In2Zn2) 3.54 2.69 3.19 2.96 3.36 0.51", "In 19 (6 O) 3.65 111 102 100 108 0.47", "O 134 (InZn3) 3.79 2.11 1.31 -1.25 1.27 0.86", "O 150 (In2Zn2) 3.84 3.24 2.96 2.76 3.14 0.73", "O 104 (In2Zn2) 3.90 2.88 2.62 2.56 2.87 0.49", "O 92 (In2Zn2) 3.98 1.78 -1.37 1.35 -1.45 0.98", "Zn 65 (5 O, was 4 O) 4.00 13.3 -14.3 -14.6 -14.8 0.58", "O 96 (In2Zn2) 4.00 -2.01 -1.97 -1.90 -2.04 0.92"]}, "run_times": ["r²SCAN ground state, with core levels and field gradients, in VASP, 2 runs (156 to 157 atoms): 565 to 573 s each on 16 vCPUs (AMD EPYC).", "LAK ground state, with core levels and field gradients, in VASP (157 atoms): 559 s on 16 vCPUs (Intel Xeon).", "HSE06 ground state, with core levels and field gradients, in VASP (157 atoms): 2,548 s on 16 vCPUs (Intel Xeon)."]}